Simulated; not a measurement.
{"formula": "Ba2MgUO6", "space_group": "Fm-3m", "property": "elastic stiffness", "method": {"name": "r²SCAN, from the stresses under strains of about 1% with the atoms relaxed, at 0 K", "program": "dft", "known_error": "In our tests of r²SCAN on semiconductors and insulators without moments, the bulk modulus was typically 6% from the measured one (167 crystals), and the shear modulus 4%, mostly too high (57)."}, "notes": ["The constants are the independent ones, in Voigt's notation.", "The first three moduli are a polycrystal's, as Hill's means of Reuss's and Voigt's bounds, and they give the sound speeds and the Debye temperature. The hydrostatic bulk modulus is a single crystal's, in the limit of zero pressure. The minimum conductivity is Cahill's estimate of what vibrations alone would carry in the same solid fully disordered, at high temperature, and isn't the crystal's.", "An elastically stable crystal can still have unstable vibrations.", "The values leave out spin–orbit coupling.", "The remaining notes are on the crystal's structure and ground state.", "Where empty 5f levels set the gap, that in r²SCAN can be far narrower than a hybrid functional's, and we haven't tested it against measurement.", "With spin–orbit coupling a gap in r²SCAN is usually too narrow, so it needn't be nearer the real one than the gap without."], "structure": {"cell": {"a": 8.391}, "sites": [["Ba", "8c", 0.25, 0.25, 0.25], ["Mg", "4a", 0, 0, 0], ["U", "4b", 0.5, 0.5, 0.5], ["O", "24e", 0.2518, 0, 0]], "relaxed_in": "r²SCAN", "starting_structure": "a calculated one from the Materials Project"}, "values": {"bulk_modulus_GPa": 116, "shear_modulus_GPa": 62.3, "young_modulus_GPa": 158, "poisson_ratio": 0.27, "elastically_stable": true, "elastic_constants_GPa": {"C11": 186, "C12": 81.1, "C44": 69.8}, "density_g_per_cm3": 7.12, "hydrostatic_bulk_modulus_GPa": 116, "bulk_modulus_bounds_GPa": [116, 116], "shear_modulus_bounds_GPa": [61.7, 62.9], "universal_anisotropy_index": 0.1, "bulk_over_shear_modulus": 1.86, "young_moduli_along_x_y_z_GPa": [137, 137, 137], "linear_compressibilities_along_x_y_z_per_TPa": [2.87, 2.87, 2.87], "longitudinal_sound_speed_km_per_s": 5.29, "transverse_sound_speed_km_per_s": 2.96, "mean_sound_speed_km_per_s": 3.29, "debye_temperature_K": 400, "minimum_lattice_thermal_conductivity_W_per_m_K": 1.0}, "ground_state": {"method": "r²SCAN", "program": "dft", "energy_above_hull_meV_per_atom": 0, "magnetic_order": "none"}, "run_times": {"this_property": ["r²SCAN relaxation in a fixed cell for the elastic constants, 2 runs (10 atoms, 5×5×5 k-mesh): 33 s (4 steps) and 44 s (5 steps) on 4 vCPUs (AMD EPYC)."]}}